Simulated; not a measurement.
{"formula": "YSc5Ru4", "space_group": "P4/mmm", "property": "plasma frequency and Fermi velocity", "method": {"name": "r²SCAN", "program": "The DFT code and BoltzTraP2 26.3.1", "known_error": "In our tests on 28 metals, its plasma frequencies missed the measured ones by 13% in the median and were mostly too high, most of all in the magnets Fe and FeSn, at 1.7 and 2.6 times the measured."}, "notes": ["BoltzTraP2 interpolated the bands from 304 irreducible k-points. The sums over the Fermi surface are at 300 K, without spin–orbit coupling. The plasma frequency is Drude's, unscreened. All electrons are taken to have one mean free path λ, which isn't calculated. Correlations that make electrons heavier are left out."], "values": {"plasma_frequency_eV": 4.32, "rms_fermi_velocity_1e5_m_per_s": 4.33, "resistivity_times_mean_free_path_1e-16_ohm_m2": 12.4, "lowest_plasma_frequency_eV": 4.15, "highest_plasma_frequency_eV": 4.4, "resistivity_times_mean_free_path_along_best_axis_1e-16_ohm_m2": 12.1, "resistivity_times_mean_free_path_along_worst_axis_1e-16_ohm_m2": 13.1}, "structure": {"cell": {"a": 3.227, "c": 18.047}, "sites": [["Y", "1a", 0, 0, 0], ["Sc", "1d", 0.5, 0.5, 0.5], ["Sc", "2h", 0.5, 0.5, 0.154], ["Sc", "2h", 0.5, 0.5, 0.3257], ["Ru", "2g", 0, 0, 0.2328], ["Ru", "2g", 0, 0, 0.4115]], "relaxed_in": "r²SCAN", "starting_structure": "a calculated one from the Alexandria database"}, "ground_state": {"method": "r²SCAN", "program": "dft", "energy_above_hull_meV_per_atom": 51, "magnetic_order": "none"}, "notes_on_the_results": {"notes": ["The plasma frequency is 4.40 eV in the ab plane and 4.15 along c, with a root mean square of 4.32. On their own k-mesh, these sums have 0.72 states per eV and atom at the Fermi level.", "The resistivity times λ is 12.1 × 10⁻¹⁶ Ω m² in the ab plane and 13.1 along c, with a harmonic mean of 12.4."]}, "run_times": {"this_property": ["r²SCAN single point with band energies (10 atoms, 288 k-points, bands at 56 k-points): 14 s on 4 vCPUs (AMD EPYC).", "r²SCAN single point with band energies, 4 runs (10 atoms, 288 k-points): from 11 s to 18 s (both of those: bands at 320 k-points) on 16 vCPUs (AMD EPYC), summing to 55 s.", "BoltzTraP2, band interpolation and Boltzmann transport, 3 runs (10 atoms, 11 bands): from 6 s (56 irreducible k-points) to 7 s (304 irreducible k-points) on 4 vCPUs (AMD EPYC), summing to 19 s.", "Together these used 17 vCPU-minutes."]}}